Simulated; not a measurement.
{"formula": "YCuSe2", "space_group": "P2_1/c", "property": "electric field gradients and quadrupole couplings", "method": {"name": "r²SCAN", "program": "dft", "known_error": "In our tests on 74 crystals, 83 quadrupole couplings of various elements lay typically 10% from the measured ones, and within 25% four times in five, though small ones can be far off."}, "notes": ["The gradients are for atoms at rest. Vzz is the tensor's principal value of largest size. A coupling is the size of eQVzz/h, for the isotope's tabulated quadrupole moment Q (Stone, IAEA, INDC(NDS)-0833, 2021). A site's number counts its element's sites in the structure's order.", "The remaining notes are on the crystal's structure and ground state.", "r²SCAN puts Cu's and Ag's filled d levels too high, so such a compound's gap is typically 0.6 to 1.1 eV too narrow, and can close."], "caution": "The crystal's structure or ground state is in some doubt; see the notes after the results.", "structure": {"cell": {"a": 6.623, "b": 7.291, "c": 7.052, "beta": 96.34}, "sites": [["Y", "4e", 0.1958, 0.0437, 0.3002], ["Cu", "4e", 0.4218, 0.6542, 0.4518], ["Se", "4e", 0.0719, 0.7251, 0.4963], ["Se", "4e", 0.405, 0.1144, 0.7184]], "relaxed_in": "r²SCAN", "starting_structure": "a calculated one from the Open Quantum Materials Database"}, "values": {"sites": {"Y": {"Vzz_1e21_V_per_m2": -4.53, "asymmetry": 0.52}, "Cu": {"Vzz_1e21_V_per_m2": 1.12, "asymmetry": 0.41, "Vzz_axis": "at 57° to its shortest bond (to Se)", "isotope": "63Cu", "quadrupole_coupling_size_MHz": 5.94, "highest_NQR_line_MHz": 3.05}, "Se1": {"Vzz_1e21_V_per_m2": 9.41, "asymmetry": 0.66}, "Se2": {"Vzz_1e21_V_per_m2": 16.2, "asymmetry": 0.23}}}, "ground_state": {"method": "r²SCAN", "program": "dft", "energy_above_hull_meV_per_atom": 15, "magnetic_order": "none"}, "notes_on_the_results": {"notes": ["By Löwdin's projections, Cu's d orbitals hold 9.81 electrons, and dxy + dx²−y² − (dxz + dyz)/2 − dz² is −0.02, with z along the axis of Vzz. These counts move charge from anions to cations, so they compare only between sites with like neighbours, and to about 0.03 electron. A positive imbalance makes Vzz more positive, but uneven p orbitals, which aren't counted, often outweigh it.", "The remaining notes are on the crystal's structure and ground state.", "Another structure of this formula, one built by analogy with a form of CuScSe₂, in space group C2/m, lies 12 meV per atom below the crystal."]}, "run_times": {"this_property": ["r²SCAN single point with electric field gradients (16 atoms, 120 k-points): 11 s on 16 vCPUs (AMD EPYC).", "r²SCAN single point (16 atoms, 120 k-points): 22 s on 16 vCPUs (AMD EPYC).", "Together these used 8.8 vCPU-minutes."]}}